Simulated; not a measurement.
{"formula": "RbLaHgSe3", "space_group": "Cmcm", "property": "orbital make-up of the electronic states", "method": {"name": "r²SCAN+rVV10, with Löwdin's projections of the states", "program": "our DFT code", "known_error": "In our tests on 61 crystals, our DFT code and VASP agreed within 0.05 eV on a centre and 1 point on a share nine times in ten, but another choice of orbitals often changes a share by 10 to 60% of itself, and typically moves a centre by 0.1 eV, or by 0.3 for an early metal's d and 0.7 for a metal's p."}, "notes": ["Our DFT code projects the states on free atoms' orbitals, made orthogonal by Löwdin's method, and our own script averages over energy, so counts and shares are approximate.", "A shell's centre is the mean energy of the middle 80% of its filled states, over all its element's atoms, and its marks are the means around their 10% and 90% points. Its count includes its share of the bonds, so a formally empty shell has one too.", "Energies are from the valence-band top, and states are counted down to −12 eV, or −17 for Rb 4p, La 5d, Hg 5d and Se 4p. A shell may have gaps between its marks, so its centre is a mean and needn't be a level. Weight in a distant band can pull a mark far out, and the centre too.", "The shares of the highest filled and the lowest empty state are means over any states that are degenerate with them. Those within 0.3 eV can differ, since a flatter band nearby can outweigh that state.", "The d shell of La is wide enough to take in part of the neighbours' states, so its weight in the filled states can be too high.", "The f shell of La is empty in the free atom, so its count is mixed in from other states, and its weight in the filled states depends much on the projection.", "These states are calculated without spin–orbit coupling, which would split Hg 5d, Rb 4p and Se 4p.", "The remaining notes are on the crystal's structure and ground state.", "The gap in r²SCAN+rVV10 is typically 20 to 30% too narrow, by our tests.", "With spin–orbit coupling a gap in r²SCAN+rVV10 is usually too narrow, so it needn't be nearer the real one than the gap without."], "caution": "Some of these results are doubtful; see the notes after them.", "values": {"filled_shells": {"Rb 4p": {"electrons_per_atom": 6.0, "centre_eV": -10.31, "lower_mark_eV": -10.4, "upper_mark_eV": -10.3}, "La 5d": {"electrons_per_atom": 1.8, "centre_eV": null, "lower_mark_eV": null, "upper_mark_eV": -0.9}, "La 4f": {"electrons_per_atom": 0.2, "centre_eV": -0.75, "lower_mark_eV": -3.4, "upper_mark_eV": -0.2}, "Hg 5d": {"electrons_per_atom": 9.9, "centre_eV": -6.47, "lower_mark_eV": -6.6, "upper_mark_eV": -5.7}, "Se 4p": {"electrons_per_atom": 4.8, "centre_eV": -1.39, "lower_mark_eV": -3.7, "upper_mark_eV": -0.4}}, "shares_within_0.3_eV_of_the_valence_band_top_percent": {"Se 4p": 89, "La 4f": 5, "Hg 5d": 3, "La 5d": 1, "the rest": 2}, "shares_within_0.3_eV_of_the_conduction_band_bottom_percent": {"Se 4p": 32, "La 5d": 4, "the rest": 63}, "shares_of_the_highest_filled_state_percent": {"Se 4p": 89, "La 4f": 6, "Hg 5d": 3, "the rest": 1}, "shares_of_the_lowest_empty_state_percent": {"Se 4p": 27, "La 5d": 4, "the rest": 69}}, "structure": {"cell": {"a": 4.405, "b": 14.94, "c": 11.417}, "sites": [["Rb", "4c", 0, 0.2543, 0.25], ["La", "4a", 0, 0, 0], ["Hg", "4c", 0, 0.5433, 0.25], ["Se", "4c", 0, 0.9309, 0.25], ["Se", "8f", 0, 0.367, 0.5539]], "relaxed_in": "r²SCAN+rVV10", "starting_structure": "a calculated one from the Alexandria database"}, "ground_state": {"method": "r²SCAN+rVV10", "program": "our DFT code", "energy_above_hull_meV_per_atom": 0, "magnetic_order": "none"}, "notes_on_the_results": {"notes": ["Part of La 5d lies far down, among the s bands, which pull its lower mark down to −10.9 eV, and can pull its centre too, which comes out at −2.72 eV, so neither is given as a value.", "The highest energy at which Rb 4p holds most of the states is −10.16 eV, and the next band begins 3.50 eV above that.", "The rest of the states lies in shells that aren't named, such as most elements' outer s, or in no orbital, as between the atoms. At the conduction-band bottom it is so large that the named shells are a poor description. Most metals' empty p shells aren't projected on, so their neighbours' counts and shares take in part of that weight."]}, "run_times": {"this_property": ["Our DFT code, r²SCAN+rVV10 single point with density of states (12 atoms, 108 k-points, 845-point k-mesh for the density of states): 85 s on 16 vCPUs (Intel Xeon)."]}}